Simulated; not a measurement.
{"formula": "Ba2MgBi2", "space_group": "Cmc2_1", "property": "point defect", "of": {"defect": "Te on Bi's site", "site": ["Bi", "4a", 0, 0.4372, 0.7929]}, "method": {"name": "r²SCAN+rVV10 supercell at one k-point, searched from several starting structures in PBEsol, corrected for its size, and set against HSE06's band edges", "program": "VASP 6.6.1, with our DFT code for the band edges and the permittivity, and pydefect 0.10.1 for the correction"}, "notes": ["Charges from +1 to −1 were calculated, in a supercell of 50 atoms whose images lie 12.9 Å apart. There, at one mean-value k-point, away from Γ, VASP relaxed eleven defect structures with PBEsol, and then, with r²SCAN+rVV10, the best at each charge that the defect held. A relaxation stops, often at its first step in the second functional, once it is predicted to gain under 4 meV more in the first or 8 meV in the second, and that gain is counted. One that runs out of steps may have up to 50 meV left. The size correction (after Kumagai and Oba) uses a static permittivity of 16.1 to 16.4 by axis. Of two sites it is on the one that is lowest at a charge of +1, by 0.04 eV in PBEsol. Its other charges were started only there, and on another site its levels may differ.", "Only the nearest neighbours are listed, so longer bonds may be left out.", "The remaining notes are on the crystal's structure and ground state.", "The ground state's two gaps alone don't show whether spin–orbit coupling has inverted the bands.", "Without spin–orbit coupling, the gap in r²SCAN+rVV10 of a compound of Pb, Bi or Po can be far wider than the real one, as it is in PbTe and Bi₂Te₃.", "With spin–orbit coupling a gap in r²SCAN+rVV10 is usually too narrow, unless the bands are inverted, so it needn't be nearer the real one than the gap without."], "caution": "Some of these results are doubtful; see the notes after them.", "structure": {"cell": {"a": 4.996, "b": 18.659, "c": 8.538}, "sites": [["Ba", "4a", 0, 0.0325, 0], ["Ba", "4a", 0, 0.205, 0.3254], ["Mg", "4a", 0, 0.4076, 0.148], ["Bi", "4a", 0, 0.1686, 0.7278], ["Bi", "4a", 0, 0.4372, 0.7929]], "relaxed_in": "r²SCAN+rVV10", "starting_structure": "a calculated one from the Open Quantum Materials Database"}, "values": {"host_band_gap_eV": 0.95, "stable_charges": [1, 0], "further_charges_may_be_stable": true, "transition_levels": [{"charges": "+1/0", "above_valence_band_eV": 0.94, "below_conduction_band_eV": 0.01, "kind": "shallow donor"}], "formation_energy_with_fermi_level_at_valence_band_top_eV": {"+1": -0.07, "0": 0.87}, "formation_energy_with_fermi_level_in_mid_gap_eV": 0.4, "growth_for_these_energies": {"favours_the_defect": "most", "chemical_potentials_from_elements_at_0_K_eV": {"Te": -3.08, "Bi": -1.41}, "in_equilibrium_with": ["elemental Mg", "solid BaTe from the Materials Project"]}}, "ground_state": {"method": "r²SCAN+rVV10", "program": "our DFT code", "energy_above_hull_meV_per_atom": 0, "magnetic_order": "none"}, "notes_on_the_results": {"notes": ["Aligned by the mean electrostatic potential, HSE06's valence-band top lies 0.16 eV below r²SCAN+rVV10's, and its conduction-band bottom level with r²SCAN+rVV10's, whose gap is 0.79 eV with the supercell's settings. These values leave out spin–orbit coupling, which narrows the ground state's gap by 0.42 eV. Unless it is said below, a deep level stays put while those edges move, so its depth changes by that edge's shift.", "The level (+1/0) is shallow: no deeper state of its electron was found by a search that began in PBEsol, and a hydrogen-like model with a calculated band mass of 0.16 free-electron masses binds it by under 0.01 eV.", "At a charge of +1, it has 2 Mg at 3.18 to 3.25 Å and 6 Ba at 3.50 to 3.73 Å, where Bi had 2 Mg at 3.08 to 3.15 Å and 6 Ba at 3.54 to 3.65 Å.", "At a charge of −1 the extra electrons spread widely from each of the search's usual starting structures that settled in PBEsol, whose conduction band lies too low. So four distorted starting structures were relaxed again at a k-point where that band lies 0.18 eV higher. None gave a settled structure with those electrons localised in the gap. A DX centre isn't ruled out.", "With the Fermi level less than 0.07 eV above the valence-band top its energy is below zero, so it would form until it had pushed the Fermi level back.", "Another form of this crystal is 3 meV per atom lower, so this one may be unstable to a distortion that this supercell can't hold."], "on_the_method": {"known_error": "Twenty donors' levels were 0.15 eV from measured ones on average, but the seven deeper than 0.1 eV were 0.4 off and the worst 1.4; formation energies were 0.5 eV off for Schottky and Frenkel pairs, nearly all in halides, and a like calculation of neutral oxygen vacancies was 0.8 eV off."}}, "run_times": {"this_property": ["Our DFT code, r²SCAN single point, 2 runs (10 atoms): 17 s (24 k-points) and 34 s (144 k-points) on 4 vCPUs (AMD EPYC).", "Our DFT code, r²SCAN single point with band energies (10 atoms, 60 k-points, bands at 102 k-points): 25 s on 16 vCPUs (AMD EPYC).", "Our DFT code, r²SCAN single point with band energies (10 atoms, 60 k-points, bands at 11 k-points): 23 s on 4 vCPUs (AMD EPYC).", "Our DFT code, HSE06 single point with band energies (10 atoms, 48 k-points, bands at 2 k-points): 2.0 min on 32 vCPUs (AMD EPYC).", "Our DFT code, r²SCAN single point with band energies (10 atoms, 48 k-points, bands at 4 k-points): 14 s on 4 vCPUs (Intel Xeon).", "Our DFT code, r²SCAN DFPT Γ-point phonons, permittivity and Born charges with their ground state (10 atoms, 60 k-points, 540-point k-mesh for the density and further k-points of its own for the field's response): 3.2 min on 16 vCPUs (AMD EPYC).", "pydefect, finite-size charge corrections, 10 runs: 2 s each on 4 vCPUs (AMD EPYC), summing to 20 s.", "Its runs, timed or not, include those on the perfect crystal, and any on an element, but not those behind its hull of competing phases."]}}